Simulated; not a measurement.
{"formula": "Sr3V2O7", "space_group": "I4/mmm", "property": "Raman spectrum", "method": {"name": "harmonic modes at Γ, from force constants by displacements in r²SCAN+U", "program": "The DFT code, with our own scripts for the modes and their symmetries", "known_error": "In our tests on 11 magnets with a gap, ten of them with a U, half of 62 measured Raman lines were met within 1.2%, and nine in ten within 3.8%."}, "notes": ["Only a few kinds of bond are examined in naming a mode's motion, so it may also stretch others.", "The magnetic order has less symmetry than the atoms, and the modes are averaged over its domains, so any splitting that it causes is left out.", "Scattering by magnons is left out.", "Wavevectors q are in the reciprocal axes of the conventional cell.", "The remaining notes are on the crystal's structure and ground state.", "The measured crystal that matches it was made under high pressure, and may be only metastable at normal pressure.", "r²SCAN+U can choose the wrong magnetic order, or give one to a crystal that really has none.", "A U can give moments to a compound with one d electron that really has none, as it does the metal SrVO₃, and VO₂, whose ions really pair."], "caution": "The crystal's structure or ground state is in some doubt; see the notes after the results.", "structure": {"cell": {"a": 3.917, "c": 19.705}, "sites": [["Sr", "2a", 0, 0, 0], ["Sr", "4e", 0, 0, 0.1803], ["V", "4e", 0, 0, 0.4025], ["O", "2b", 0, 0, 0.5], ["O", "4e", 0, 0, 0.3083], ["O", "8g", 0, 0.5, 0.0953]], "relaxed_in": "r²SCAN+U (U = 1 eV on V)", "starting_structure": "a measured one from the Crystallography Open Database"}, "values": {"lines_allowed_by_symmetry": 10, "strongest_line_cm-1": null, "strongest_line_percent_of_area": null, "strongest_line_efficiency_1e-9_per_cm_per_sr": null, "total_efficiency_1e-9_per_cm_per_sr": null, "lines": [{"frequency_cm-1": 84, "symmetry": "Eg", "kinetic_energy_and_motion": "Sr 66%, V 25%"}, {"frequency_cm-1": 171, "symmetry": "Eg", "kinetic_energy_and_motion": "O 95%"}, {"frequency_cm-1": 177, "symmetry": "A1g", "kinetic_energy_and_motion": "Sr 91%"}, {"frequency_cm-1": 187, "symmetry": "Eg", "kinetic_energy_and_motion": "V 51%, Sr 33%, O 16%"}, {"frequency_cm-1": 252, "symmetry": "A1g", "kinetic_energy_and_motion": "V 57%, O 35%"}, {"frequency_cm-1": 330, "symmetry": "B1g", "kinetic_energy_and_motion": "O 100%"}, {"frequency_cm-1": 342, "symmetry": "Eg", "kinetic_energy_and_motion": "O 81%, V 19%"}, {"frequency_cm-1": 499, "symmetry": "A1g", "kinetic_energy_and_motion": "O 82%, V 18%"}, {"frequency_cm-1": 507, "symmetry": "Eg", "kinetic_energy_and_motion": "O 100%; stretches V–O"}, {"frequency_cm-1": 674, "symmetry": "A1g", "kinetic_energy_and_motion": "O 76%, V 23%; stretches V–O"}], "optical_modes_by_where_symmetry_allows_them": {"Raman": "4A1g + B1g + 5Eg", "infrared": "5A2u + 6Eu", "neither Raman nor infrared": "B2u"}}, "ground_state": {"method": "r²SCAN+U", "program": "dft", "energy_above_hull_meV_per_atom": 7, "magnetic_order": "antiferromagnetic", "kind_of_order_is_decided_in_this_method": false}, "notes_on_the_results": {"notes": ["The lines' areas aren't calculated. The DFT code gives a magnet's only in a GGA, and in PBEsol without a U this one has no gap, or almost none.", "Its harmonic spectrum, by frozen waves, has a mode of 600i cm⁻¹ at q = (1/2, 1/2, 0), so the crystal may distort at 0 K, and all of this is for the undistorted structure. With a Hubbard U, so large an imaginary mode, beside unusually noisy force constants, probably means that the electrons' calculated state is itself unstable, or nearly so, to an order of charges or orbitals that its cell or symmetry leaves out. It then doesn't show that the real crystal distorts. The numbers here are for that same state, and may be far off.", "The remaining notes are on the crystal's structure and ground state.", "The magnetic order is undecided, since a last start reached a state below the one that is given, and no other orders were tried there.", "Against the structure on which the magnetic orders were first compared, the lowest one's relaxation strains the crystal by up to 1.9% and shifts atoms by up to 0.07 Å.", "Relaxed from bonds that are long and short in turn from ion to ion, which the starting structure's symmetry forbids, the crystal reaches a state with parallel spins that lies 43 meV per V below the state that is given, with a gap of about 0.6 eV. That shifts atoms by up to 0.07 Å, and the gain includes any tilts or other moves that come with it. So it would distort, and the values are the undistorted crystal's."]}, "run_times": {"this_property": ["r²SCAN+U finite-difference Γ-point phonons with their ground state, with its SCF unconverged (24 atoms, 189 k-points, spin-polarised): 34 min on 16 vCPUs (AMD EPYC).", "r²SCAN+U finite-difference Γ-point phonons with their ground state (24 atoms, 189 k-points, spin-polarised): 3.4 h on 16 vCPUs (AMD EPYC).", "PBEsol single point (24 atoms, 36 k-points, spin-polarised): 14 s on 4 vCPUs (AMD EPYC).", "Together these used 64 vCPU-hours."]}}